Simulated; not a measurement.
{"formula": "MgZnO2", "space_group": "R-3m", "property": "point defect", "of": {"defect": "interstitial Mg"}, "method": {"name": "r²SCAN supercell at one k-point, searched from several starting structures in PBEsol, corrected for its size, and set against HSE06's band edges", "program": "VASP 6.6.1, with our DFT code for the band edges and the permittivity, and pydefect 0.10.1 for the correction", "known_error": "This sort of defect wasn't checked systematically, but donors' levels deeper than 0.1 eV were 0.4 eV from measured ones on average, and anion vacancies' 0.6 eV; formation energies were 0.5 eV off for Schottky and Frenkel pairs, nearly all in halides, and a like calculation of neutral oxygen vacancies was 0.8 eV off."}, "notes": ["Charges from +2 to 0 were calculated, in a supercell of 80 atoms whose images lie 9.9 Å apart. There, at one mean-value k-point, away from Γ, VASP relaxed six defect structures with PBEsol, and then, with r²SCAN, the best at each charge that the defect held. A relaxation stops, often at its first step in the second functional, once it is predicted to gain under 4 meV more in the first or 8 meV in the second, and that gain is counted. One that runs out of steps may have up to 50 meV left. The size correction (after Kumagai and Oba) uses a static permittivity of 14.0 to 16.5 by axis.", "Only its likeliest places were calculated, so a lower one may have been missed. Only the nearest neighbours are listed, so longer bonds may be left out. HSE06 often makes so wide a gap too narrow, by a few tenths of an eV or, in the widest, by over 2 eV, so levels may lie further from one edge or both than is given, and one just inside the true gap may be missed. The edges' error also passes into the formation energies of charged states, and of those with a shallow or localised carrier.", "The remaining notes are on the crystal's structure and ground state.", "The gap in r²SCAN is typically 20 to 30% too narrow, by our tests."], "caution": "Some of these results are doubtful; see the notes after them.", "values": {"host_band_gap_eV": 4.47, "stable_charges": [2, 1, 0], "further_charges_may_be_stable": true, "transition_levels": [{"charges": "+2/+1", "above_valence_band_eV": 4.4, "below_conduction_band_eV": 0.07, "kind": "shallow donor"}, {"charges": "+1/0", "above_valence_band_eV": 4.45, "below_conduction_band_eV": 0.02, "kind": "shallow donor"}], "formation_energy_with_fermi_level_at_valence_band_top_eV": {"+2": -0.15, "+1": 4.25, "0": 8.7}, "formation_energy_with_fermi_level_in_mid_gap_eV": 4.31, "growth_for_these_energies": {"favours_the_defect": "most", "chemical_potentials_from_elements_at_0_K_eV": {"Mg": -2.67}, "in_equilibrium_with": ["the phases into which the crystal would decompose, in its place", "elemental Zn", "solid MgO from the Materials Project", "solid ZnO from the Materials Project"]}, "opposite_growth": {"chemical_potentials_from_elements_at_0_K_eV": {"Mg": -4.85}, "in_equilibrium_with": ["the phases into which the crystal would decompose, in its place", "O₂ gas at 1000 K and 1 bar", "solid MgO from the Materials Project"], "adds_to_formation_energy_eV": 2.17}}, "structure": {"cell": {"a": 3.001, "c": 14.626}, "sites": [["Mg", "3a", 0, 0, 0], ["Zn", "3b", 0, 0, 0.5], ["O", "6c", 0, 0, 0.2523]], "relaxed_in": "r²SCAN", "starting_structure": "a calculated one from the Alexandria database"}, "ground_state": {"method": "r²SCAN", "program": "our DFT code", "energy_above_hull_meV_per_atom": 50, "magnetic_order": "none"}, "notes_on_the_results": {"notes": ["Aligned by the mean electrostatic potential, HSE06's valence-band top lies 0.92 eV below r²SCAN's, and its conduction-band bottom 0.19 eV above r²SCAN's, whose gap is 3.36 eV with the supercell's settings. Unless it is said below, a deep level stays put while those edges move, so its depth changes by that edge's shift.", "The level (+2/+1) is shallow: no deeper state of its electron was found by a search that began in PBEsol, and a hydrogen-like model with a calculated band mass of 0.3 free-electron masses binds it by roughly 0.067 eV. The level (+1/0) is shallow: no deeper state of its electron was found by a search that began in PBEsol, and a hydrogen-like model with a calculated band mass of 0.3 free-electron masses binds it by roughly 0.017 eV.", "At a charge of +2, it has 4 O at 1.83 to 1.92 Å.", "These energies put the crystal 50 meV per atom above its competing phases of other formulas, so it is taken as level with them, which narrows the chemical potentials' range or fixes them. From its element at 0 K, whatever else that would form, it costs 2.67 eV less.", "No run was made at a negative charge, since the search stops where PBEsol shows no level of the defect's own for more electrons, so such a state isn't ruled out.", "O₂ is taken as no richer than at 1000 K and 1 bar, and all else is at 0 K. With the Fermi level less than 0.08 eV above the valence-band top its energy is below zero, so it would form until it had pushed the Fermi level back. No growth is in equilibrium with so unstable a crystal. Its own atoms' chemical potentials are on average 0.05 eV higher than those that are used, and one element's may be many times that, which would shift the formation energies, but not the levels."]}, "run_times": {"this_property": ["Our DFT code, r²SCAN single point (4 atoms, 256 k-points): 5 s on 4 vCPUs (AMD EPYC).", "Our DFT code, HSE06 single point with band energies (4 atoms, 196 k-points, bands at 2 k-points): 9 s on 16 vCPUs (AMD EPYC).", "Our DFT code, r²SCAN single point with band energies (4 atoms, 500 k-points, bands at 4 k-points): 3 s on 4 vCPUs (AMD EPYC).", "Our DFT code, r²SCAN DFPT Γ-point phonons, permittivity and Born charges with their ground state (4 atoms, 256 k-points, further k-points of its own for the field's response): 10 s on 4 vCPUs (AMD EPYC).", "pydefect, finite-size charge corrections, 6 runs: 2 s each on 4 vCPUs (Intel Xeon), summing to 12 s.", "Its runs, timed or not, include those on the perfect crystal, and any on an element, but not those behind its hull of competing phases."]}}